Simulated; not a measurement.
{"formula": "Bi2OSe2", "space_group": "P4/nmm", "property": "refractive index and optical absorption", "method": {"name": "r²SCAN with spin–orbit coupling, by independent particles, with the shift that would give HSE06's gap without the coupling, and without excitons, local fields or phonons", "program": "dft", "known_error": "In our tests it missed 15 measured gaps of compounds of Tl, Pb or Bi by 0.4 eV on average, mostly too low, and eight refractive indices were 4% too high."}, "notes": ["Each transition is smeared by 0.1 eV, which limits how well an onset is placed.", "Local fields would lower the index and the absorption most for light polarised perpendicular to its layers. In our tests on four layered semiconductors, that index less the one within the layers was 0.2 to 0.6 too high, so a large birefringence may be half the real one, and a small one many times too small or of the wrong sign.", "The remaining notes are on the crystal's structure and ground state.", "The ground state's two gaps alone don't show whether spin–orbit coupling has inverted the bands.", "Without spin–orbit coupling, the gap in r²SCAN+rVV10 of a compound of Pb, Bi or Po can be far wider than the real one, as it is in PbTe and Bi₂Te₃.", "With spin–orbit coupling a gap in r²SCAN+rVV10 is usually too narrow, unless the bands are inverted, so it needn't be nearer the real one than the gap without."], "values": {"refractive_index_at_long_wavelengths": 4.74, "electronic_permittivity": 23.3, "refractive_index_at_589_nm": 3.58, "refractive_index_at_589_nm_by_polarisation": {"across c": 3.57, "along c": 3.59}, "birefringence_at_long_wavelengths": 1.978, "birefringence_at_589_nm": 0.017, "abbe_number": null, "onset_of_direct_absorption_at_1_per_μm_eV": 0.51, "onset_above_band_gap_eV": 0.0, "onset_of_direct_absorption_at_10_per_μm_eV": 1.02, "direct_absorption_at_589_nm_per_μm": 50, "efficiency_of_an_ideal_solar_cell_0.5_μm_thick_by_direct_absorption_percent": 15.0}, "structure": {"origin_choice": 2, "cell": {"a": 4.04, "c": 14.621}, "sites": [["Bi", "2c", 0.25, 0.25, 0.0835], ["Bi", "2c", 0.25, 0.25, 0.6365], ["O", "2a", 0.75, 0.25, 0], ["Se", "2c", 0.25, 0.25, 0.3999], ["Se", "2c", 0.25, 0.25, 0.8168]], "relaxed_in": "r²SCAN+rVV10", "starting_structure": "a calculated one from the Materials Project"}, "ground_state": {"method": "r²SCAN+rVV10", "program": "dft", "energy_above_hull_meV_per_atom": 32, "magnetic_order": "none"}, "notes_on_the_results": {"notes": ["Every transition is moved up by 0.12 eV, which without the coupling would make the least direct gap 1.11 eV, as in HSE06. The coupling narrows r²SCAN's least direct gap by 0.60 eV, to 0.38 eV, which the shift makes 0.51 eV. It narrows r²SCAN's band gap by 0.59 eV, and the same change turns the 1.10 eV in HSE06 into 0.51 eV.", "Some polarisation reaches 1 per μm at 0.51 eV, and at 1.00 eV all of them do, a spread of 0.49 eV. By axis, it is first reached at 0.51 eV across c and 1.00 eV along c.", "Up to 8 eV, the mean ε₂, smoothed, has peaks of 12 at 0.6 eV, 23 at 1.6 eV and 16 at 2.7 eV.", "Light of 589 nm lies above the direct gap, so the index there is the real part of a complex one, which we haven't tested and which can change fast with the wavelength. The mean index doesn't rise from 656 nm to 486, where it is 3.82 and 3.61, so it has no Abbe number.", "The mean indices, the absorption, its onsets and the efficiency are from n and k averaged over the three principal polarisations, whose permittivities are the eigenvalues of the complex tensor. The electronic permittivity is the mean of those eigenvalues in the static limit, and so needn't be the mean index squared. At 589 nm the three polarisations have indices of 3.57, 3.57 and 3.59, and coefficients 4πk/λ of 66, 66 and 19 per μm. Where the polarisations differ much, a real film or powder can be far from their mean, depending on its grains' size and orientation.", "Sunlight (AM1.5G) offers 66.6 mA/cm² above the band gap of 0.51 eV, of which a film 500 nm thick on a mirror, with no reflection at its front, absorbs 65.8. With only the radiative loss of a perfect absorber with that gap, a film's efficiency would be 15.0%.", "Without the coupling, by the same functional and shift, absorption would reach 1 per μm at 1.11 eV, which is 0.01 eV above its band gap of 1.10 eV; the spread between polarisations would be 0.49 eV; at 589 nm the absorption would be 57 per μm and the index 4.20; a film's efficiency would be 32.0%."]}, "run_times": {"this_property": ["r²SCAN single point, 2 runs (10 atoms): 4 s (36 k-points) and 11 s (243 k-points) on 4 vCPUs (AMD EPYC).", "r²SCAN single point with band energies, 4 runs (10 atoms, 36 k-points): from 12 s (bands at 36 k-points) to 17 s (bands at 58 k-points) on 4 vCPUs (AMD EPYC), summing to 57 s.", "HSE06 single point with band energies (10 atoms, 98 k-points, bands at 3 k-points): 61 s on 16 vCPUs (AMD EPYC).", "r²SCAN+SOC single point with band energies (10 atoms, 36 k-points, with a search for the band edges): 2.4 min on 16 vCPUs (AMD EPYC).", "r²SCAN+SOC ground state and band symmetries (10 atoms, 72 k-points): 28 s on 16 vCPUs (AMD EPYC).", "r²SCAN+SOC single point with independent-particle optics (10 atoms, 200 k-points, 1,600-point k-mesh for the optics, 90 empty bands): 9.8 min on 16 vCPUs (AMD EPYC).", "r²SCAN single point with independent-particle optics (10 atoms, 200 k-points, 1,600-point k-mesh for the optics, 45 empty bands): 61 s on 16 vCPUs (Intel Xeon).", "r²SCAN single point with independent-particle optics (10 atoms, 64 k-points, 45 empty bands): 3.7 min on 4 vCPUs (AMD EPYC).", "Together these used 4.3 vCPU-hours."]}}